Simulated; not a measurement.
{"formula": "Ba6Sc2Al4O15", "space_group": "P2/c", "property": "point defect", "of": {"defect": "N on O's site", "site": ["O", "2e", 0, 0.7205, 0.25]}, "method": {"name": "r²SCAN supercell at one k-point, searched from several starting structures in PBEsol, relaxed in VASP, given its energies by single points in our DFT code, corrected for its size, and set against HSE06's band edges", "program": "VASP 6.6.1 for the supercells' structures, with our DFT code for their energies, our DFT code for the band edges and the permittivity, and pydefect 0.10.1 for the correction", "known_error": "Twenty-four acceptors' levels were 0.26 eV from measured ones on average, and mostly too deep; formation energies were 0.5 eV off for Schottky and Frenkel pairs, nearly all in halides, and a like calculation of neutral oxygen vacancies was 0.8 eV off. All those tests but the oxygen vacancies' had VASP's energies for the supercells, and not our DFT code's. The cells weren't relaxed again in our DFT code, which would usually change the energies only slightly. A capture's relaxation and emission peak are more sensitive to that."}, "notes": ["The remaining notes are on the crystal's structure and ground state.", "The gap in r²SCAN is typically 20 to 30% too narrow, by our tests."], "caution": "Some of these results are doubtful; see the notes after them.", "values": {"host_band_gap_eV": 5.37, "stable_charges": null, "transition_levels": [{"charges": "+3/+2", "above_valence_band_eV": null, "below_conduction_band_eV": null}, {"charges": "+2/0", "above_valence_band_eV": null, "below_conduction_band_eV": null}, {"charges": "0/-1", "above_valence_band_eV": 2.23, "below_conduction_band_eV": 3.14}], "formation_energy_with_fermi_level_at_valence_band_top_eV": {"+3": null, "+2": null, "+1": 0.3, "0": 2.16, "-1": 4.39}, "formation_energy_with_fermi_level_in_mid_gap_eV": 1.7, "growth_for_these_energies": {"favours_the_defect": "most", "chemical_potentials_from_elements_at_0_K_eV": {"N": -1.03, "O": -4.48}, "in_equilibrium_with": ["N₂ gas at 1000 K and 1 bar", "solid Ba₄Al₂O₇ from the Materials Project", "solid AlN from the Materials Project", "solid ScN from the Materials Project"]}, "unpaired_electrons": {"+3": null, "+2": null, "0": 1, "-1": 0}, "capture_of_a_carrier": {"charge_before": 0, "captures": "electron", "zero_phonon_line_eV": 3.14, "relaxation_energy_eV": 1.01, "mean_phonon_energy_meV": 63, "huang_rhys_factor": null, "classical_barrier_to_nonradiative_capture_eV": null, "emission_peak_if_radiative_eV": 2.14, "emission_width_at_300_K_eV": 0.65}}, "structure": {"cell": {"a": 7.756, "b": 5.769, "c": 18.067, "beta": 92.02}, "sites": [["Ba", "2e", 0, 0.2347, 0.25], ["Ba", "2f", 0.5, 0.1926, 0.25], ["Ba", "4g", 0.0276, 0.2475, 0.5884], ["Ba", "4g", 0.4987, 0.2533, 0.5806], ["Sc", "4g", 0.2515, 0.2496, 0.4114], ["Al", "4g", 0.2226, 0.2581, 0.7715], ["Al", "4g", 0.2492, 0.2485, 0.0535], ["O", "2e", 0, 0.7205, 0.25], ["O", "4g", 0.0563, 0.2597, 0.1037], ["O", "4g", 0.2366, 0.0038, 0.4965], ["O", "4g", 0.238, 0.4933, 0.9923], ["O", "4g", 0.2444, 0.023, 0.8347], ["O", "4g", 0.2658, 0.4843, 0.3213], ["O", "4g", 0.3174, 0.1839, 0.6902], ["O", "4g", 0.4674, 0.251, 0.0889]], "relaxed_in": "r²SCAN", "starting_structure": "a guess, made by putting other elements into another crystal's structure, and relaxing or resizing it with learned potentials"}, "ground_state": {"method": "r²SCAN", "program": "our DFT code", "energy_above_hull_meV_per_atom": 0, "magnetic_order": "none"}, "notes_on_the_results": {"notes": ["Charges from +3 to −1 were calculated, in a supercell of 108 atoms whose images lie 9.7 Å apart. There, at one mean-value k-point, away from Γ, VASP relaxed 20 defect structures with PBEsol, and then, with r²SCAN, the best at each charge that the defect held. A relaxation stops, often at its first step in the second functional, once it is predicted to gain under 4 meV more in the first or 8 meV in the second, and that gain is counted. One that runs out of steps may have up to 50 meV left. The size correction (after Kumagai and Oba) uses a static permittivity of 15 to 23 by axis. Of three sites it is on the one that is lowest at a charge of −1, by 0.07 and 0.48 eV in PBEsol. Its other charges were started only there, and on another site its levels may differ. Of the eight sites that O has, only three were calculated.", "Aligned by the mean electrostatic potential, HSE06's valence-band top lies 0.77 eV below r²SCAN's, and its conduction-band bottom 0.29 eV above r²SCAN's, whose gap is 4.32 eV with the supercell's settings. Unless it is said below, a deep level stays put while those edges move, so its depth changes by that edge's shift.", "The formation energies and levels are from single points in our DFT code with r²SCAN, at the same k-point, on the structures that VASP relaxed: the perfect cell's and the defect's at charges of +3, +2, +1, 0 and −1. The elements' energies are our DFT code's too, as the chemical potentials are. The structures, the spins, the orbitals that decide which states count and the relaxation that follows a capture are VASP's. So are r²SCAN's own gap and band edges above, and the energy by which the perfect crystal traps a carrier, which therefore compares only roughly with the energies here.", "A charge between +2 and 0 may be stable too.", "At a charge of −1, it has 2 Al at 1.78 Å, where O had 2 Al at 1.76 Å. At a charge of 0, with one unpaired electron and 69% of the atoms' spin on one N, it has 2 Al at 1.83 Å, where O had 2 Al at 1.76 Å. At a charge of +2, with one unpaired electron and 65% of the atoms' spin on one N, it has 1 O at 1.40 Å and 1 Al at 1.94 Å, where O had 2 Al at 1.76 Å (of which 1 Al is now 2.24 Å away), and lies 0.4 Å off the site, and 2 O atoms have moved 1.0 to 1.3 Å towards the defect's site. At a charge of +3, with two unpaired electrons and 62% of the atoms' spin on one N, it has 1 O at 1.29 Å, where O had 2 Al at 1.76 Å (of which 2 Al are now 2.04 to 2.42 Å away), and lies 0.5 Å off the site, and 2 O atoms have moved 1.1 to 1.3 Å towards the defect's site.", "At a charge of 0 the defect can capture an electron from the conduction-band bottom, which frees 3.14 eV. The atoms then move, by 2.5 amu^½ Å in mass-weighted distance, and give 1.01 eV to phonons, so the emission peaks at 2.14 eV. Of that relaxation, 0.29 eV is the correction for the cell's size, mostly for the ions' polarisation beyond it. The motion and its forces are only those within the cell. By the forces that set off that motion, the phonons' mean energy is 63 meV. That makes the band 0.59 eV wide at half its height in the cold, and 0.65 eV at 300 K. The classical barrier to capture and the Huang–Rhys factor are too sensitive to the small forces that were left on the initial structure to be given. Any error in HSE06's gap passes into these energies. Stiff modes rule the phonons' mean energy, so a Huang–Rhys factor made from it would be a lower bound. The electron is taken from its band's edge, though by this method it first traps itself in this crystal, by perhaps 0.38 eV, which would lower the zero-phonon line by as much. In our tests in GaN, this method's emission peaks were 0.15 to 0.9 eV too low.", "N₂ and O₂ are taken as no richer than at 1000 K and 1 bar, and all else is at 0 K. With the Fermi level near enough to the valence-band top, or less than 0.99 eV below the conduction-band bottom, its energy is below zero, so it would form until it had pushed the Fermi level back.", "By this method, the last hole at a charge of +3 is bound hardly more deeply, if at all, than one that traps itself in the perfect crystal, which gains 0.86 eV with its self-interaction avoided. So it may belong or pass to the host, and that charge may not be stable. No charge more positive than +3 was calculated, though it may reach one, so a level may be missing, and the formation energy too high. Each charge's spin was chosen at a k-point that splits degenerate levels, and in PBEsol unless another came close there, so a higher one may be the true one. Only the nearest neighbours are listed, so longer bonds may be left out. HSE06 often makes so wide a gap too narrow, by a few tenths of an eV or, in the widest, by over 2 eV, so levels may lie further from one edge or both than is given, and one just inside the true gap may be missed. The edges' error also passes into the formation energies of charged states, and of those with a shallow or localised carrier.", "With two or more holes, this defect may have a lower structure than the search found, since the atoms around it can then bond or move in more ways than were tried. So the values that this is likeliest to change aren't given, and the others are for the structures that were found."]}, "run_times": {"this_property": ["Our DFT code, r²SCAN single point (54 atoms, 12 k-points): 7 s on 16 vCPUs (AMD EPYC).", "Our DFT code, HSE06 single point with band energies (54 atoms, 8 k-points, bands at 1 k-point): 4.2 min on 32 vCPUs (Intel Xeon).", "Our DFT code, r²SCAN single point with band energies (54 atoms, 30 k-points, bands at 4 k-points): 17 s on 16 vCPUs (Intel Xeon).", "Our DFT code, r²SCAN DFPT Γ-point phonons, permittivity and Born charges with their ground state (54 atoms, 12 k-points, further k-points of its own for the field's response): 2.6 min on 16 vCPUs (AMD EPYC).", "pydefect, finite-size charge corrections, 23 runs: 2 to 4 s each on 4 vCPUs, summing to 68 s.", "Our DFT code, r²SCAN single point, 6 runs (108 atoms, 1 k-point): from 34 s to 3.9 min (spin-polarised) on 4 vCPUs (Intel Xeon), summing to 14 min.", "Its runs, timed or not, include those on the perfect crystal, and any on an element, but not those behind its hull of competing phases."]}}